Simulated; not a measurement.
{"formula": "YCuOS", "space_group": "Pmmn", "property": "refractive index and optical absorption", "method": {"name": "r²SCAN by independent particles, moved to HSE06's gap, without excitons, local fields, phonons or spin–orbit coupling", "program": "dft", "known_error": "In our tests on 54 crystals with direct gaps over 1.2 eV, it missed the refractive index measured below the gap by 3% on average, while Abbe numbers were about a quarter too high, and absorption near the edge was often only half the measured."}, "notes": ["The onsets share the error of HSE06's gap. In our tests on 80 compounds of Cu or Ag, HSE06 missed the measured gap by 0.35 eV on average, and was usually too narrow.", "The remaining notes are on the crystal's structure and ground state.", "r²SCAN puts Cu's and Ag's filled d levels too high, so such a compound's gap is typically 0.6 to 1.1 eV too narrow, and can close."], "caution": "The crystal's structure or ground state is in some doubt; see the notes after the results.", "values": {"refractive_index_at_long_wavelengths": 2.33, "electronic_permittivity": 5.42, "refractive_index_at_589_nm": 2.46, "refractive_index_at_589_nm_by_polarisation": {"along a": 2.49, "along b": 2.44, "along c": 2.44}, "birefringence_at_long_wavelengths": 0.068, "birefringence_at_589_nm": 0.057, "abbe_number": null, "onset_of_direct_absorption_at_1_per_μm_eV": 2.6, "onset_above_band_gap_eV": 0.08, "onset_of_direct_absorption_at_10_per_μm_eV": 3.94, "direct_absorption_at_589_nm_per_μm": 0, "efficiency_of_an_ideal_solar_cell_0.5_μm_thick_by_direct_absorption_percent": 9.8}, "structure": {"origin_choice": 2, "cell": {"a": 3.808, "b": 4.079, "c": 8.82}, "sites": [["Y", "2a", 0.25, 0.25, 0.1214], ["Cu", "2a", 0.25, 0.25, 0.5133], ["O", "2b", 0.25, 0.75, 0.0264], ["S", "2b", 0.25, 0.75, 0.6502]], "relaxed_in": "r²SCAN", "starting_structure": "a calculated one from the Alexandria database"}, "ground_state": {"method": "r²SCAN", "program": "dft", "energy_above_hull_meV_per_atom": 71, "magnetic_order": "none"}, "notes_on_the_results": {"notes": ["Every transition is moved up by 0.87 eV, which makes the least direct gap 2.52 eV, as in HSE06. That is also its band gap.", "The transition across r²SCAN's least direct gap, at Γ, is allowed: its Kane energy 2|p|²/m is 1.09 eV, as a mean over polarisations (0.00 along a, 3.3 along b and 0.00 along c).", "Some polarisation reaches 1 per μm at 2.53 eV, and at 3.12 eV all of them do, a spread of 0.59 eV. By axis, it is first reached at 2.96 eV along a, 2.53 eV along b and 3.12 eV along c.", "Up to 10 eV, the mean ε₂, smoothed by 0.1 eV, has peaks of 7.5 at 4.7 eV, 5.0 at 5.9 eV and 7.7 at 7.8 eV.", "The mean index rises by 0.1509 from 656 to 486 nm, for an Abbe number of 9.7, which doesn't count, since the crystal absorbs at or near those wavelengths.", "Sunlight (AM1.5G) offers 5.9 mA/cm² above the band gap of 2.52 eV, of which a film 500 nm thick on a mirror, with no reflection at its front, absorbs 4.8. With only the radiative loss of a perfect absorber with that gap, a film's efficiency would be 9.8%.", "The remaining notes are on the crystal's structure and ground state.", "Another structure of this formula, one built by analogy with a form of LaCuOS, in space group P4/nmm, lies 35 meV per atom below the crystal."]}, "run_times": {"this_property": ["HSE06 single point with band energies (8 atoms, 64 k-points, bands at 1 k-point): 14 s on 16 vCPUs (AMD EPYC).", "r²SCAN single point with independent-particle optics (8 atoms, 144 k-points, 72-point k-mesh for the optics, 81 bands, k·p interpolation between the k-points): 58 s on 4 vCPUs (AMD EPYC).", "r²SCAN single point with independent-particle optics (8 atoms, 144 k-points, 1 k-point for the optics, 23 empty bands): 14 s on 4 vCPUs (AMD EPYC).", "Together these used 8.5 vCPU-minutes."]}}